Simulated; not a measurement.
{"formula": "Pb2VCl6", "space_group": "R-3", "property": "magnetic ground state among collinear orders", "method": {"name": "r²SCAN+U+rVV10 (U = 1 eV on V)", "program": "dft", "known_error": "On oxides and halides with a U in our tests, it told rightly whether a magnet has a net moment or is an antiferromagnet in 158 of 184, missed measured ordered moments by 0.3 μB on average, and gave an order to 10 of 11 that really have none. Its competing phases and elements may have used any of our builds. Put on one zero, their energies agreed within 0.13 meV per atom in nine of ten, but about one magnetic run in fifty ended in another state."}, "notes": ["The moments are spins alone, and a site's is that within a sphere whose radius is about 0.4 of its atom's shortest bond.", "The values with spin–orbit coupling rest on a further run, with no atom moved and the spins started along c. All the others leave it out.", "In our tests on five chlorides and bromides, the gap in r²SCAN with a U was up to 1.5 eV too narrow.", "With spin–orbit coupling a gap in r²SCAN+U+rVV10 is usually too narrow, so it needn't be nearer the real one than the gap without."], "caution": "Some of these results are doubtful; see the notes after them.", "values": {"magnetic_order": "antiferromagnetic", "kind_of_order_is_decided_in_this_method": true, "net_moment_μB_per_formula_unit": 0.0, "site_moments_μB": {"V": [2.45, -2.45]}, "with_spin_orbit": {"sizes_of_spin_moments_μB": {"V": 2.44}}, "without_it_on_the_same_k_points": {"sizes_of_spin_moments_μB": {"V": 2.45}}, "list_of_orders": [{"order": "the ground state's order (spins opposed in all of the V–V pairs at 6.89 Å)", "energy_meV_per_magnetic_atom": -1.3}, {"order": "spins opposed in 2/3 of the V–V pairs at 6.89 Å", "energy_meV_per_magnetic_atom": -1.0}, {"order": "spins opposed in 1/3 of the V–V pairs at 6.89 Å", "energy_meV_per_magnetic_atom": -0.6}, {"order": "parallel spins", "energy_meV_per_magnetic_atom": 0}]}, "structure": {"cell": {"a": 6.998, "c": 16.758}, "sites": [["Pb", "6c", 0, 0, 0.2142], ["V", "3a", 0, 0, 0], ["Cl", "18f", 0.068, 0.3122, 0.0871]], "relaxed_in": "r²SCAN+U+rVV10 (U = 1 eV on V)", "starting_structure": "a calculated one from the Alexandria database"}, "ground_state": {"method": "r²SCAN+U+rVV10", "program": "dft", "energy_above_hull_meV_per_atom": 57}, "notes_on_the_results": {"notes": ["By their coarse meshes of k-points, the list's energies can be several meV off.", "Spins are opposed in all of the V–V pairs at 6.89 Å and in none at 7.00 Å. The spins form alternating (001) layers, 5.6 Å apart. With its spins parallel, the net moment is 3.00 μB per formula unit, which counts the spin outside the spheres too.", "This is the lowest state found from five collinear starts. The list's distances and energies, per V, are from rougher runs with fewer k-points, on the structure relaxed from parallel spins. With the full k-points, and relaxed only where that promised a gain, this state lies 1.2 meV per V below parallel spins. Relaxing this order promised next to no gain, so its structure is the one to which the parallel start relaxed. The list leaves out the state without moments, which lies at +3010."]}}